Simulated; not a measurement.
{"material": "Sc₃Si₅ on CdSe(000-1)", "family": "semiconductors under one contact", "design": {"semiconductor": "CdSe", "face": "(000-1)", "contact": "Sc3Si5"}, "name": "Sc₃Si₅ on CdSe(000-1)", "semiconductor": "CdSe", "semiconductor_face": "(000-1)", "contact": "Sc3Si5", "contact_structure": "AlB₂ type with ordered vacancies", "contact_space_group": "P-62m", "spin": "none, so any magnetic order is left out", "terminating_element": null, "segregated_element": null, "method": "Periodic cells of alternating semiconductor and contact, each with two interfaces and its own orientation of the contact, which takes the strain. The learned potential PET-MAD chose each cell's endings and arrangement. Our DFT code then relaxed all but the semiconductor's middle in r²SCAN (PAW, 480 eV). A barrier joins r²SCAN's Fermi level to the bulk's HSE06 band edges through the electrostatic potential in that middle, with spin–orbit coupling in the valence edge. It is the named face's, and the interface energy is the mean of that face's and the opposite one's. The interface energy is against the bulk semiconductor and the strained contact, whose strain energy is the learned potential's, at the chemical potentials given, which are in the middle of any range that is left free, and against the pure element for any added atoms. That with no reservoir has each cell at the potentials that favour it least, of those that the two crystals allow. A relaxation has settled once its forces are under 0.12 eV/Å and the next step promises under 0.03 eV, or once they are under 0.35 eV/Å and two steps have gained under 0.03 eV.", "check_against_measurements": {"summary": "The calculated electron barriers were compared with 84 published values, for cleanly laid metals and a few silicides on 16 semiconductors, and their difference between two semiconductors under one contact was 0.42 eV off (root mean square), or 0.38 eV without two partly finished cases. Diamond, SiC, GaN and ZnO were then set aside, as their barriers had been 0.6 to 1.2 eV off in separate checks of changing the contact, and on the other eleven it was 0.30 eV off, against 0.58 eV for predicting none, with barriers that were 0.16 eV too low on average, and nearly 0.4 eV on ZnS, ZnTe and CdTe. The difference between two contacts on one III–V crystal was worse than predicting none, and so was that between two nitrides or other such compounds on Si or Ge. On Ge, counting a later comparison, six of the seven contacts that were calculated under 0.35 eV measure 0.49 to 0.60. The ordered alloys, InAs, GaSb, AlSb, AlP, BP, BAs, BeTe, CdSe, the polar faces of CdS, compound contacts on any of these but Si and Ge, hole barriers, interface energies and the effect of changing the face are unchecked.", "properties": {"electron barrier": {"bar": "missed, with an error in a change of 0.42 eV, against a bar of 0.40 and 1.50 for predicting no change, once two partly finished cases are counted", "least_change_taken_as_resolved": "0.45 eV"}}, "failed": {"a barrier's change between two contacts on one III–V crystal": "an error in a change of 0.22 eV, against a bar of 0.40 and 0.17 for predicting no change", "a barrier's change between two nitrides or other such compounds on Si or Ge": "an error in a change of 0.36 eV, against a bar of 0.40 and 0.26 for predicting no change"}}, "notes": ["on this polar face the barrier is rough, as the potential's slope in the semiconductor's middle is followed in a straight line to the face", "every interface is clean and at 0 K; the search lets the outer 3 to 4 Å of each crystal mix, which for a reactive metal can take up most or all of the contact, as that may be only 11 Å thick", "the search is short and can miss the lowest arrangement, and the barriers have no image lowering or band bending", "the k-mesh is shifted to leave out the zone's centre, so states at a band's very edge aren't sampled; a negative barrier means that the Fermi level lies in the band, and its size is rough", "VASP supplied the band edges' small steps from the k-mesh to the true extrema, and the spin–orbit shift", "the search could add or remove outer atoms, so the element that meets the contact needn't be the one that usually ends this face"], "caution": "Some of these results are doubtful; see the notes after them.", "electron_barrier_eV": -0.35, "hole_barrier_eV": 1.77, "hse06_band_gap_eV": 1.41, "interface_energy_J_per_m2": -0.51, "interface_energy_with_no_reservoir_J_per_m2": 0.56, "values_are": "means over the cells", "cells_without_a_result": 0, "barrier_standard_error_eV": 0.1, "barrier_standard_error_is": "from the 0.14 eV by which such a contact's cells usually scatter", "chemical_potentials_against_the_elements_eV": {"Cd": -0.76, "Se": -0.76, "Sc": -0.86, "Si": -0.51}, "cells": [{"contact_face": "(11-20)", "contact_strains_percent": [-0.4, -3.1], "area_angstrom2": 81.8, "formula": "Cd35Sc30Se42Si40", "electron_barrier_eV": -0.28, "hole_barrier_eV": 1.69, "interface_energy_J_per_m2": -0.52, "rough_electron_barrier_at_the_opposite_face_eV": 0.06, "depth_of_the_deepest_atom_whose_bonding_differs_from_the_bulks_angstrom": 4.0, "k_mesh": [4, 4, 1], "largest_force_eV_per_angstrom": 0.048, "relaxation_settled": true, "thickest_mixed_layer_angstrom": 0.0, "contact_atoms": 70, "contact_atoms_over_3.6_angstrom_from_the_semiconductors": 44, "structure_from_the_learned_potential": {"lattice_angstrom": [[6.519, 3.764, 0.0], [-8.692, 7.528, 0.0], [-1.217, 3.053, 41.492]], "species": ["Sc", "Sc", "Sc", "Sc", "Si", "Si", "Si", "Si", "Si", "Si", "Si", "Si", "Si", "Si", "Sc", "Sc", "Sc", "Sc", "Sc", "Sc", "Se", "Se", "Se", "Se", "Se", "Se", "Cd", "Cd", "Cd", "Cd", "Cd", "Se", "Se", "Se", "Se", "Se", "Cd", "Cd", "Cd", "Cd", "Cd", "Se", "Se", "Se", "Se", "Se", "Cd", "Cd", "Cd", "Cd", "Cd", "Se", "Se", "Se", "Se", "Se", "Cd", "Cd", "Cd", "Cd", "Cd", "Se", "Se", "Se", "Se", "Se", "Cd", "Cd", "Cd", "Cd", "Cd", "Se", "Se", "Se", "Se", "Se", "Cd", "Cd", "Cd", "Cd", "Cd", "Se", "Se", "Se", "Se", "Se", "Cd", "Cd", "Cd", "Cd", "Cd", "Se", "Se", "Se", "Se", "Se", "Se", "Sc", "Sc", "Sc", "Sc", "Sc", "Sc", "Si", "Si", "Si", "Si", "Si", "Si", "Si", "Si", "Si", "Si", "Sc", "Sc", "Sc", "Sc", "Sc", "Sc", "Si", "Si", "Si", "Si", "Si", "Si", "Si", "Si", "Si", "Si", "Sc", "Sc", "Sc", "Sc", "Sc", "Sc", "Si", "Si", "Si", "Si", "Si", "Si", "Si", "Si", "Si", "Si", "Sc", "Sc"], "cartesian_positions_angstrom": [[-2.223, 7.314, -16.485], [4.553, 3.132, -16.489], [-5.48, 5.441, -16.486], [1.277, 1.242, -16.48], [-1.553, 9.917, -15.98], [-4.812, 8.05, -15.968], [-2.866, 4.651, -15.328], [0.425, 6.529, -15.342], [-1.392, 2.113, -15.254], [1.854, 4.039, -15.245], [-2.48, 11.501, -14.484], [-5.73, 9.651, -14.494], [-0.655, 8.365, -14.387], [-3.924, 6.501, -14.374], [-6.473, 7.088, -13.505], [-3.137, 8.968, -13.45], [1.858, 7.774, -13.249], [-1.355, 5.833, -13.314], [0.428, 2.705, -13.238], [3.715, 4.618, -13.223], [1.182, 5.231, -12.274], [-2.116, 3.396, -12.186], [-5.651, 9.543, -12.15], [-2.401, 11.422, -11.972], [-5.635, 5.66, -11.45], [-2.288, 7.376, -11.46], [-0.183, 7.718, -9.558], [-2.192, 3.76, -9.425], [-4.242, 7.203, -9.498], [2.059, 3.764, -8.851], [-2.159, 11.26, -9.134], [2.273, 1.173, -8.51], [-4.368, 4.81, -8.364], [-2.313, 8.785, -8.346], [4.326, 5.027, -8.478], [-0.109, 5.137, -8.505], [2.173, 1.255, -5.757], [-4.346, 5.018, -5.757], [-2.173, 8.782, -5.757], [4.346, 5.018, -5.757], [0.0, 5.018, -5.757], [-4.346, 7.528, -4.877], [-2.173, 3.764, -4.877], [0.0, 7.528, -4.877], [0.0, 0.0, -4.877], [2.173, 3.764, -4.877], [-4.346, 7.528, -2.212], [-2.173, 3.764, -2.212], [0.0, 7.528, -2.212], [0.0, 0.0, -2.212], [2.173, 3.764, -2.212], [2.173, 1.255, -1.332], [-4.346, 5.018, -1.332], [-2.173, 8.782, -1.332], [4.346, 5.018, -1.332], [0.0, 5.018, -1.332], [2.173, 1.255, 1.332], [-4.346, 5.018, 1.332], [-2.173, 8.782, 1.332], [4.346, 5.018, 1.332], [0.0, 5.018, 1.332], [-4.346, 7.528, 2.212], [-2.173, 3.764, 2.212], [0.0, 7.528, 2.212], [0.0, 0.0, 2.212], [2.173, 3.764, 2.212], [-4.346, 7.528, 4.877], [-2.173, 3.764, 4.877], [0.0, 7.528, 4.877], [0.0, 0.0, 4.877], [2.173, 3.764, 4.877], [2.173, 1.255, 5.757], [-4.346, 5.018, 5.757], [-2.173, 8.782, 5.757], [4.346, 5.018, 5.757], [0.0, 5.018, 5.757], [2.094, 1.242, 8.383], [-4.346, 5.044, 8.408], [-2.225, 8.76, 8.422], [4.391, 5.022, 8.406], [0.006, 4.977, 8.382], [2.198, 3.76, 9.192], [-2.184, 3.792, 9.31], [-2.186, 11.256, 9.356], [0.004, 7.49, 9.253], [-4.408, 7.549, 9.425], [2.071, 3.11, 11.774], [0.166, 1.083, 11.792], [0.305, 7.104, 11.795], [-2.288, 3.842, 11.94], [-4.16, 7.55, 12.017], [3.959, 5.04, 12.578], [-4.517, 4.976, 12.982], [0.02, 4.649, 13.02], [-1.842, 7.665, 13.225], [-5.08, 9.301, 14.142], [-8.26, 7.549, 14.334], [1.04, 2.634, 15.016], [4.349, 4.44, 15.121], [-0.814, 5.8, 15.27], [-4.029, 3.873, 15.39], [-2.601, 8.943, 15.352], [-5.858, 7.035, 15.41], [-0.042, 8.281, 16.179], [-3.334, 6.39, 16.198], [-1.447, 3.17, 16.12], [1.816, 5.048, 16.127], [2.892, 3.13, 17.078], [-0.337, 1.303, 17.114], [-1.042, 10.003, 17.424], [0.876, 6.65, 17.556], [-2.374, 4.772, 17.562], [-4.32, 8.125, 17.419], [-1.689, 7.344, 18.383], [-4.943, 5.453, 18.411], [0.158, 4.15, 18.415], [3.416, 6.026, 18.423], [-6.702, 8.497, 18.638], [-3.445, 10.395, 18.608], [-0.588, 1.68, 19.411], [2.671, 3.55, 19.39], [-0.771, 9.514, 19.778], [-4.027, 7.641, 19.772], [-2.682, 5.317, 19.914], [0.57, 7.182, 19.908], [-1.552, 3.347, 20.633], [1.71, 5.218, 20.629], [-8.357, 7.594, 20.754], [-5.092, 9.482, 20.751], [1.023, 2.652, 21.611], [4.278, 4.535, 21.611], [-2.633, 8.979, 21.79], [-5.892, 7.097, 21.786], [-0.718, 5.671, 21.809], [-3.986, 3.787, 21.803], [-3.31, 6.39, 22.303], [-0.051, 8.27, 22.312], [-1.312, 2.934, 23.016], [1.949, 4.806, 23.029], [3.33, 2.416, 23.085], [0.063, 0.544, 23.094], [-4.225, 7.968, 23.824], [-0.966, 9.856, 23.821], [-2.422, 4.85, 23.878], [0.843, 6.718, 23.898], [-1.698, 7.356, 24.795], [-4.95, 5.472, 24.78]]}, "structure_relaxed_in_r2scan": {"lattice_angstrom": [[6.519, 3.764, 0.0], [-8.692, 7.528, 0.0], [-1.227, 3.087, 41.553]], "species": ["Sc", "Sc", "Sc", "Sc", "Si", "Si", "Si", "Si", "Si", "Si", "Si", "Si", "Si", "Si", "Sc", "Sc", "Sc", "Sc", "Sc", "Sc", "Se", "Se", "Se", "Se", "Se", "Se", "Cd", "Cd", "Cd", "Cd", "Cd", "Se", "Se", "Se", "Se", "Se", "Cd", "Cd", "Cd", "Cd", "Cd", "Se", "Se", "Se", "Se", "Se", "Cd", "Cd", "Cd", "Cd", "Cd", "Se", "Se", "Se", "Se", "Se", "Cd", "Cd", "Cd", "Cd", "Cd", "Se", "Se", "Se", "Se", "Se", "Cd", "Cd", "Cd", "Cd", "Cd", "Se", "Se", "Se", "Se", "Se", "Cd", "Cd", "Cd", "Cd", "Cd", "Se", "Se", "Se", "Se", "Se", "Cd", "Cd", "Cd", "Cd", "Cd", "Se", "Se", "Se", "Se", "Se", "Se", "Sc", "Sc", "Sc", "Sc", "Sc", "Sc", "Si", "Si", "Si", "Si", "Si", "Si", "Si", "Si", "Si", "Si", "Sc", "Sc", "Sc", "Sc", "Sc", "Sc", "Si", "Si", "Si", "Si", "Si", "Si", "Si", "Si", "Si", "Si", "Sc", "Sc", "Sc", "Sc", "Sc", "Sc", "Si", "Si", "Si", "Si", "Si", "Si", "Si", "Si", "Si", "Si", "Sc", "Sc"], "cartesian_positions_angstrom": [[-2.209, 7.286, -16.538], [4.545, 3.107, -16.559], [-5.468, 5.414, -16.542], [1.279, 1.222, -16.541], [-1.549, 9.892, -16.142], [-4.807, 8.015, -16.062], [-2.885, 4.668, -15.381], [0.414, 6.548, -15.387], [-1.349, 2.043, -15.326], [1.89, 3.976, -15.303], [-2.452, 11.416, -14.573], [-5.703, 9.588, -14.544], [-0.676, 8.399, -14.448], [-3.939, 6.523, -14.391], [-6.532, 7.095, -13.499], [-3.13, 9.016, -13.451], [1.85, 7.804, -13.239], [-1.373, 5.844, -13.308], [0.425, 2.629, -13.222], [3.781, 4.578, -13.218], [1.18, 5.246, -12.353], [-2.133, 3.415, -12.191], [-5.656, 9.585, -12.157], [-2.394, 11.488, -11.867], [-5.64, 5.677, -11.442], [-2.271, 7.373, -11.452], [-0.205, 7.748, -9.564], [-2.194, 3.767, -9.4], [-4.239, 7.208, -9.52], [2.072, 3.752, -8.862], [-2.156, 11.285, -9.182], [2.286, 1.176, -8.474], [-4.373, 4.814, -8.35], [-2.331, 8.814, -8.329], [4.316, 5.039, -8.438], [-0.094, 5.139, -8.501], [2.173, 1.255, -5.757], [-4.346, 5.018, -5.757], [-2.173, 8.782, -5.757], [4.346, 5.018, -5.757], [0.0, 5.018, -5.757], [-4.346, 7.528, -4.877], [-2.173, 3.764, -4.877], [0.0, 7.528, -4.877], [0.0, 0.0, -4.877], [2.173, 3.764, -4.877], [-4.346, 7.528, -2.212], [-2.173, 3.764, -2.212], [0.0, 7.528, -2.212], [0.0, 0.0, -2.212], [2.173, 3.764, -2.212], [2.173, 1.255, -1.332], [-4.346, 5.018, -1.332], [-2.173, 8.782, -1.332], [4.346, 5.018, -1.332], [0.0, 5.018, -1.332], [2.173, 1.255, 1.332], [-4.346, 5.018, 1.332], [-2.173, 8.782, 1.332], [4.346, 5.018, 1.332], [0.0, 5.018, 1.332], [-4.346, 7.528, 2.212], [-2.173, 3.764, 2.212], [0.0, 7.528, 2.212], [0.0, 0.0, 2.212], [2.173, 3.764, 2.212], [-4.346, 7.528, 4.877], [-2.173, 3.764, 4.877], [0.0, 7.528, 4.877], [0.0, 0.0, 4.877], [2.173, 3.764, 4.877], [2.173, 1.255, 5.757], [-4.346, 5.018, 5.757], [-2.173, 8.782, 5.757], [4.346, 5.018, 5.757], [0.0, 5.018, 5.757], [2.098, 1.24, 8.397], [-4.348, 5.043, 8.416], [-2.222, 8.751, 8.437], [4.401, 5.031, 8.423], [0.006, 4.981, 8.39], [2.201, 3.764, 9.165], [-2.184, 3.802, 9.313], [-2.18, 11.244, 9.35], [0.01, 7.49, 9.264], [-4.406, 7.541, 9.416], [2.072, 3.111, 11.771], [0.18, 1.085, 11.814], [0.313, 7.107, 11.827], [-2.26, 3.831, 11.975], [-4.186, 7.559, 12.036], [3.991, 5.016, 12.532], [-4.507, 4.974, 13.001], [0.041, 4.659, 13.032], [-1.847, 7.682, 13.19], [-5.073, 9.279, 14.153], [-8.252, 7.526, 14.362], [1.036, 2.639, 15.006], [4.358, 4.434, 15.102], [-0.813, 5.804, 15.301], [-4.038, 3.887, 15.428], [-2.578, 8.911, 15.345], [-5.82, 6.969, 15.354], [-0.037, 8.244, 16.22], [-3.305, 6.368, 16.234], [-1.474, 3.197, 16.069], [1.814, 5.072, 16.105], [2.873, 3.176, 17.069], [-0.404, 1.377, 17.144], [-1.03, 10.001, 17.422], [0.886, 6.627, 17.597], [-2.356, 4.752, 17.605], [-4.317, 8.112, 17.428], [-1.69, 7.332, 18.384], [-4.936, 5.439, 18.403], [0.187, 4.098, 18.353], [3.443, 5.993, 18.381], [-6.712, 8.499, 18.637], [-3.439, 10.387, 18.622], [-0.595, 1.676, 19.431], [2.672, 3.55, 19.395], [-0.764, 9.513, 19.773], [-4.041, 7.646, 19.775], [-2.731, 5.381, 19.976], [0.538, 7.24, 19.957], [-1.562, 3.37, 20.604], [1.698, 5.228, 20.604], [-8.348, 7.592, 20.736], [-5.097, 9.491, 20.753], [1.016, 2.661, 21.578], [4.271, 4.546, 21.58], [-2.642, 8.997, 21.79], [-5.907, 7.11, 21.792], [-0.709, 5.664, 21.814], [-3.984, 3.772, 21.808], [-3.319, 6.397, 22.331], [-0.062, 8.28, 22.345], [-1.32, 2.938, 22.991], [1.929, 4.834, 22.992], [3.316, 2.443, 23.095], [0.077, 0.53, 23.07], [-4.231, 7.989, 23.837], [-0.968, 9.872, 23.839], [-2.42, 4.848, 23.863], [0.834, 6.728, 23.893], [-1.704, 7.365, 24.789], [-4.949, 5.485, 24.769]]}}, {"contact_face": "(10-10)", "contact_strains_percent": [3.5, -3.1], "area_angstrom2": 49.1, "formula": "Cd20Sc20Se24Si26", "electron_barrier_eV": -0.42, "hole_barrier_eV": 1.84, "interface_energy_J_per_m2": -0.5, "rough_electron_barrier_at_the_opposite_face_eV": -0.68, "depth_of_the_deepest_atom_whose_bonding_differs_from_the_bulks_angstrom": 4.0, "k_mesh": [4, 4, 1], "largest_force_eV_per_angstrom": 0.068, "relaxation_settled": true, "thickest_mixed_layer_angstrom": 0.5, "contact_atoms": 46, "contact_atoms_over_3.6_angstrom_from_the_semiconductors": 35, "structure_from_the_learned_potential": {"lattice_angstrom": [[6.519, 3.764, 0.0], [-6.519, 3.764, 0.0], [-3.253, 0.546, 43.179]], "species": ["Sc", "Sc", "Si", "Si", "Si", "Si", "Si", "Sc", "Sc", "Sc", "Se", "Se", "Se", "Cd", "Cd", "Cd", "Se", "Se", "Se", "Cd", "Cd", "Cd", "Se", "Se", "Se", "Cd", "Cd", "Cd", "Se", "Se", "Se", "Cd", "Cd", "Cd", "Se", "Se", "Se", "Cd", "Cd", "Cd", "Se", "Se", "Se", "Cd", "Cd", "Cd", "Se", "Se", "Se", "Cd", "Cd", "Sc", "Se", "Se", "Se", "Si", "Sc", "Sc", "Si", "Si", "Sc", "Sc", "Si", "Si", "Sc", "Sc", "Si", "Si", "Si", "Si", "Si", "Si", "Sc", "Sc", "Sc", "Sc", "Si", "Si", "Si", "Si", "Sc", "Sc", "Si", "Si", "Si", "Si", "Si", "Si", "Sc", "Sc"], "cartesian_positions_angstrom": [[4.576, 4.812, -16.018], [1.167, 6.734, -15.722], [0.693, 1.993, -15.64], [-2.624, 3.645, -15.51], [-1.512, 5.77, -15.383], [1.998, 4.042, -15.355], [-0.447, 1.224, -13.765], [2.681, 1.676, -13.716], [-0.166, 4.033, -13.682], [-3.207, 2.023, -13.261], [0.899, 6.988, -12.906], [2.134, 3.722, -12.049], [-2.175, 4.15, -11.956], [2.17, 3.752, -9.424], [-2.173, 3.785, -9.342], [0.003, 7.521, -8.831], [2.204, 1.291, -8.446], [-2.22, 1.282, -8.486], [0.021, 4.967, -8.446], [2.173, 1.255, -5.757], [-2.173, 1.255, -5.757], [0.0, 5.018, -5.757], [-2.173, 3.764, -4.877], [0.0, 0.0, -4.877], [2.173, 3.764, -4.877], [-2.173, 3.764, -2.212], [0.0, 0.0, -2.212], [2.173, 3.764, -2.212], [2.173, 1.255, -1.332], [-2.173, 1.255, -1.332], [0.0, 5.018, -1.332], [2.173, 1.255, 1.332], [-2.173, 1.255, 1.332], [0.0, 5.018, 1.332], [-2.173, 3.764, 2.212], [0.0, 0.0, 2.212], [2.173, 3.764, 2.212], [-2.173, 3.764, 4.877], [0.0, 0.0, 4.877], [2.173, 3.764, 4.877], [2.173, 1.255, 5.757], [-2.173, 1.255, 5.757], [0.0, 5.018, 5.757], [2.14, 1.37, 8.434], [-2.346, 1.137, 8.362], [0.182, 4.928, 8.364], [-2.146, 3.744, 8.96], [6.469, 3.726, 9.082], [2.169, 3.79, 9.778], [-1.914, 3.271, 11.436], [-0.278, 7.12, 11.608], [2.116, 4.675, 12.523], [-4.345, 3.563, 12.609], [-0.51, 4.809, 13.031], [-1.736, 1.134, 13.032], [2.333, 3.317, 14.772], [-0.317, 2.656, 14.868], [-3.557, 4.513, 14.964], [-2.585, 2.444, 16.41], [0.639, 0.543, 16.417], [1.256, 5.309, 16.46], [4.482, 3.43, 16.492], [-1.399, 4.476, 16.8], [1.826, 2.621, 16.95], [-0.506, 2.323, 18.364], [-3.741, 4.205, 18.35], [-0.062, 6.818, 18.353], [3.181, 4.933, 18.363], [1.886, 2.685, 19.747], [-1.338, 4.622, 19.638], [0.69, 0.603, 20.212], [-2.56, 2.514, 20.196], [1.267, 5.356, 20.323], [4.515, 3.481, 20.308], [-0.373, 2.536, 21.901], [-3.628, 4.409, 21.906], [2.302, 3.391, 22.022], [-0.962, 5.283, 21.992], [3.507, 5.488, 22.42], [0.254, 7.378, 22.448], [1.148, 5.162, 23.838], [4.415, 3.3, 23.836], [1.501, 2.003, 23.839], [-1.754, 3.906, 23.858], [3.537, 5.516, 25.255], [0.235, 7.378, 25.318], [2.323, 3.388, 25.644], [-0.971, 5.32, 25.63], [-3.651, 4.42, 25.808], [-0.362, 2.497, 25.806]]}, "structure_relaxed_in_r2scan": {"lattice_angstrom": [[6.519, 3.764, 0.0], [-6.519, 3.764, 0.0], [-3.231, 0.553, 43.212]], "species": ["Sc", "Sc", "Si", "Si", "Si", "Si", "Si", "Sc", "Sc", "Sc", "Se", "Se", "Se", "Cd", "Cd", "Cd", "Se", "Se", "Se", "Cd", "Cd", "Cd", "Se", "Se", "Se", "Cd", "Cd", "Cd", "Se", "Se", "Se", "Cd", "Cd", "Cd", "Se", "Se", "Se", "Cd", "Cd", "Cd", "Se", "Se", "Se", "Cd", "Cd", "Cd", "Se", "Se", "Se", "Cd", "Cd", "Sc", "Se", "Se", "Se", "Si", "Sc", "Sc", "Si", "Si", "Sc", "Sc", "Si", "Si", "Sc", "Sc", "Si", "Si", "Si", "Si", "Si", "Si", "Sc", "Sc", "Sc", "Sc", "Si", "Si", "Si", "Si", "Sc", "Sc", "Si", "Si", "Si", "Si", "Si", "Si", "Sc", "Sc"], "cartesian_positions_angstrom": [[4.58, 4.798, -16.033], [1.136, 6.743, -15.752], [0.695, 1.991, -15.682], [-2.636, 3.631, -15.49], [-1.522, 5.764, -15.411], [1.996, 4.055, -15.352], [-0.406, 1.213, -13.791], [2.662, 1.716, -13.744], [-0.151, 4.045, -13.71], [-3.196, 2.06, -13.269], [0.876, 6.958, -12.902], [2.16, 3.737, -12.025], [-2.166, 4.162, -11.964], [2.179, 3.75, -9.422], [-2.169, 3.789, -9.372], [0.002, 7.52, -8.834], [2.205, 1.284, -8.421], [-2.209, 1.29, -8.459], [0.022, 4.97, -8.424], [2.173, 1.255, -5.757], [-2.173, 1.255, -5.757], [0.0, 5.018, -5.757], [-2.173, 3.764, -4.877], [0.0, 0.0, -4.877], [2.173, 3.764, -4.877], [-2.173, 3.764, -2.212], [0.0, 0.0, -2.212], [2.173, 3.764, -2.212], [2.173, 1.255, -1.332], [-2.173, 1.255, -1.332], [0.0, 5.018, -1.332], [2.173, 1.255, 1.332], [-2.173, 1.255, 1.332], [0.0, 5.018, 1.332], [-2.173, 3.764, 2.212], [0.0, 0.0, 2.212], [2.173, 3.764, 2.212], [-2.173, 3.764, 4.877], [0.0, 0.0, 4.877], [2.173, 3.764, 4.877], [2.173, 1.255, 5.757], [-2.173, 1.255, 5.757], [0.0, 5.018, 5.757], [2.151, 1.379, 8.464], [-2.328, 1.132, 8.389], [0.177, 4.928, 8.39], [-2.144, 3.736, 8.951], [6.486, 3.725, 9.08], [2.175, 3.782, 9.741], [-1.922, 3.306, 11.462], [-0.227, 7.12, 11.634], [2.134, 4.672, 12.536], [-4.322, 3.56, 12.641], [-0.482, 4.821, 13.004], [-1.712, 1.149, 12.988], [2.336, 3.337, 14.766], [-0.305, 2.675, 14.901], [-3.548, 4.54, 14.994], [-2.581, 2.457, 16.416], [0.653, 0.554, 16.417], [1.256, 5.32, 16.463], [4.491, 3.458, 16.47], [-1.389, 4.513, 16.808], [1.831, 2.639, 16.974], [-0.526, 2.299, 18.362], [-3.765, 4.169, 18.355], [-0.076, 6.819, 18.351], [3.18, 4.949, 18.365], [1.878, 2.674, 19.767], [-1.356, 4.612, 19.681], [0.69, 0.594, 20.201], [-2.562, 2.504, 20.204], [1.271, 5.361, 20.341], [4.526, 3.499, 20.338], [-0.366, 2.549, 21.89], [-3.62, 4.422, 21.894], [2.32, 3.393, 22.024], [-0.954, 5.281, 22.002], [3.497, 5.481, 22.418], [0.244, 7.372, 22.419], [1.135, 5.156, 23.839], [4.414, 3.275, 23.857], [1.514, 2.036, 23.837], [-1.734, 3.953, 23.865], [3.521, 5.494, 25.263], [0.234, 7.363, 25.393], [2.333, 3.394, 25.62], [-0.952, 5.315, 25.646], [-3.633, 4.425, 25.846], [-0.362, 2.51, 25.835]]}}], "notes_on_the_results": {"notes": ["in cells 1 and 2 the two interfaces together are rich in the semiconductor's anions, as the search could choose among a face's endings and add atoms; a real contact with fewer to draw on could have another barrier", "at electron barriers under 0.16 eV the Fermi level is inside r²SCAN's own conduction band, whose electrons may hold the barrier up", "a negative interface energy may mean that the two crystals gain by reacting, or may come from where a free chemical potential was put in its range. The barrier is that of the arrangements found, and another search could give a different one", "the search could add or remove atoms at the chemical potentials given, as if from a reservoir, and the interface energy includes what that gained; had the two crystals been their only source, with pure elements left over, the same cells would give 0.56 J/m², or less if those elements reacted in turn", "the calculated gap is 0.2 to 0.4 eV narrower than the measured one"]}, "run_times": ["structure search with the learned potential PET-MAD, 2 runs (90 to 147 atoms): 618 to 701 s each on 16 vCPUs (AMD EPYC).", "r²SCAN relaxation in our DFT code, 2 runs (90 to 147 atoms): 105 to 278 s each on 16 vCPUs (AMD EPYC).", "r²SCAN single point in our DFT code (147 atoms): 590 s on 60 vCPUs (Intel Xeon).", "r²SCAN single point in our DFT code (90 atoms): 119 s on 16 vCPUs (AMD EPYC)."]}